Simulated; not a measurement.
{"material": "amorphous SiO₂/largely crystalline HfO₂ with an oxide layer of 75% Po and 25% Dy", "family": "dipole layers between amorphous silica and largely crystalline hafnia", "design": {"dopant": "Dy", "codopant": "Po", "share": 75}, "added_cations_1e14_per_cm2": {"Dy": 1.81, "Po": 5.44}, "method": "Learned potentials made this structure. NEP89 quenched the two films, and PET-MAD relaxed them, and then, with every mass set to 25 u, melted the middle of the stack at 5000 K, held it at 3200 K for 4.5 ps, cooled it to 1400 K in 9 ps and then to 100 K, and relaxed it. r²SCAN in our DFT code at 500 eV (PAW, Γ point, dipole correction) then relaxed it for up to 12 steps, towards 0.12 eV/Å. Atoms tagged 0 stayed where the potentials put them, and those tagged 2 moved as one body. The undoped stacks' and crystalline oxides' values were calculated beforehand in our DFT code, with the same PAW files. A threshold shift is the vacuum step of a blank, which is the same stack with a layer of HfO₂, less this stack's. The learned potential is poor for open 4f shells, so it melted Y in place of Dy, and only the DFT relaxation tells the two apart. There Dy is trivalent, with its 4f electrons held in the core, so their levels are left out of the gap.", "check_against_measurements": "This method missed its check: for six elements, differences between mean shifts were 0.32 V off, where 0.25 was allowed and predicting no change gives 0.44. That supports a large change's direction, and not its size. The other quantities are unchecked. Measured with Dy alone, in other stacks: about −0.25 V from a 1 nm cap, of which an unknown share reached the interface (Van Elshocht et al., Journal of Vacuum Science and Technology B 27, 209, 2009). No measured shift was compared for Po.", "limits": "There is no silicon channel, gate metal or fixed charge, and the layer was put at the interface by hand. The potentials have no explicit long-range electrostatics. PET-MAD's energies favour large dipoles more than r²SCAN's do, so it probably exaggerates differences between layers. The slab's free faces can set its gap. The melt's height is fixed by an assumed volume for each oxide, which the added thickness mostly repeats.", "note": "This is one small glass. Its step scatters from glass to glass by 0.6 to 1.2 V, depending on the layer, so only the mean of many is a prediction. A state's shares are as our DFT code divides it among the atoms, and another division would give other shares.", "caution": "Some of these results are doubtful; see the notes after them.", "zero_of_the_shifts": "The blank only adds HfO₂ to HfO₂, which should shift nothing, yet its vacuum step lies 0.26 ± 0.05 V from that of the stack with no layer, for an unknown cause. So the zero of these shifts is unsure by about that much, and those from the blank were mostly more negative than the measured ones.", "threshold_shift_of_all_cells_V": {"mean": -0.756, "standard_error": 0.068, "cells": 127, "mean_from_the_stack_with_no_layer": -0.495}, "r2SCAN": {"vacuum_step_hafnia_less_silica_eV": -1.339, "slab_gap_eV": 3.493, "highest_filled_state_shares": {"Si": 0.02, "O": 0.87, "Hf": 0.0, "Dy": 0.0, "Po": 0.1}, "lowest_empty_state_shares": {"Si": 0.02, "O": 0.47, "Hf": 0.04, "Dy": 0.01, "Po": 0.46}, "threshold_shift_V": -0.033, "largest_force_left_eV_per_angstrom": 0.772, "dopants": {"Dy": {"effective_coordination_number": 6.17, "oxygen_bond_angstrom": 2.32, "share_of_its_oxygens_on_Si": 0.33, "share_of_its_oxygens_on_Hf": 0.58}, "Po": {"effective_coordination_number": 3.92, "oxygen_bond_angstrom": 2.096, "share_of_its_oxygens_on_Si": 0.26, "share_of_its_oxygens_on_Hf": 0.61}}, "Si_O_Si_bridges": 45, "oxygens_on_one_Si": 7, "O_O_bonds": 0}, "structure_from_the_learned_potentials": {"cell_angstrom": [10.5, 10.5, 29.0], "elements": "Si Si Si O Si O Si O O O O Si Si Si Si O O Si O Si Si O O Si O Si O O Si O O Si O Si O Si Si O Si Si Si O O O O O O O O Si O O O O Si O O O O O O O O O O O O O O O O O O Hf Hf O O O O O O O O O Hf O O O O O O O O Hf O O O Hf O Hf O O Hf O Hf Hf Hf O O O Hf O O Hf Hf O O Hf O O Hf Hf O O O Hf Hf O O Hf Hf O Hf O O O O Hf Hf O O Hf O O Dy O O Dy Po Po O O O O O O O O Po O O Po Po O O O Po", "tags": "10111100011101110101110110100110100001000111000001010100100100000101011121111211211122212221211122121122112222222211222211212111121121211212122111111111111111111111111", "positions_angstrom": [[2.89, 6.982, 10.939], [4.583, 10.281, 5.979], [5.657, 6.192, 10.907], [10.202, 8.942, 9.931], [8.195, 10.181, 13.522], [8.34, 2.39, 11.88], [7.96, 3.932, 8.364], [3.571, 0.845, 5.221], [2.392, 4.998, 7.483], [6.8, 0.474, 12.676], [5.956, 6.949, 9.516], [8.528, 6.374, 12.0], [2.43, 1.911, 5.738], [6.791, 2.049, 12.288], [4.65, 3.216, 10.282], [3.078, 0.545, 9.697], [4.439, 0.126, 7.582], [1.879, 4.155, 11.635], [9.932, 1.533, 7.237], [9.239, 3.622, 11.279], [9.9, 10.325, 10.712], [4.361, 6.856, 11.684], [4.771, 2.489, 8.76], [2.457, 10.22, 10.995], [5.366, 4.656, 10.484], [3.667, 1.329, 8.383], [3.242, 6.454, 9.455], [2.744, 3.464, 5.31], [8.448, 7.494, 6.536], [6.873, 6.395, 11.939], [3.369, 10.489, 12.293], [3.612, 7.319, 6.266], [9.82, 1.712, 20.311], [7.721, 10.218, 5.797], [0.664, 5.128, 5.617], [2.115, 6.365, 8.314], [6.062, 6.389, 8.004], [0.922, 0.286, 11.113], [2.249, 4.91, 5.858], [8.604, 1.15, 8.091], [9.87, 1.815, 5.633], [3.074, 3.459, 10.697], [8.989, 6.775, 10.463], [8.469, 3.926, 9.886], [9.361, 3.34, 5.296], [0.924, 1.578, 5.168], [7.606, 2.42, 7.906], [9.434, 7.773, 7.813], [8.337, 8.736, 5.495], [9.918, 7.49, 9.335], [4.711, 6.505, 7.144], [8.097, 0.863, 14.813], [7.852, 10.403, 7.41], [7.164, 8.958, 14.035], [9.651, 4.77, 6.039], [9.295, 4.494, 7.612], [0.708, 6.525, 9.083], [6.132, 10.405, 5.452], [3.072, 6.178, 5.21], [8.948, 4.833, 12.275], [4.128, 8.732, 5.68], [7.008, 7.414, 7.229], [8.808, 6.131, 5.705], [6.715, 4.896, 7.994], [2.352, 7.602, 7.275], [1.904, 5.822, 11.53], [8.712, 0.802, 5.054], [2.412, 8.53, 10.891], [2.51, 1.845, 7.365], [9.125, 0.802, 9.605], [5.583, 2.268, 11.232], [0.391, 3.538, 11.202], [8.681, 1.745, 23.873], [3.464, 7.11, 19.782], [8.481, 0.05, 19.636], [4.206, 8.062, 14.639], [9.769, 3.386, 18.327], [8.651, 3.496, 21.918], [4.106, 0.586, 17.962], [4.984, 6.722, 18.397], [0.996, 8.731, 23.946], [4.61, 8.852, 20.12], [4.625, 3.545, 18.289], [1.749, 3.785, 18.782], [4.805, 5.233, 22.402], [8.684, 8.737, 23.882], [8.648, 10.484, 21.926], [4.181, 5.225, 20.342], [5.925, 3.487, 22.106], [3.435, 1.738, 23.885], [8.654, 6.995, 21.917], [4.639, 1.711, 20.24], [0.681, 6.99, 22.117], [3.367, 3.385, 19.86], [4.804, 0.217, 14.695], [9.771, 5.18, 20.277], [3.436, 8.728, 23.873], [7.395, 6.986, 23.499], [9.578, 0.538, 18.022], [10.061, 5.241, 22.404], [0.179, 8.613, 16.575], [5.847, 4.76, 15.868], [7.389, 3.491, 23.499], [3.402, 6.967, 21.925], [8.487, 6.95, 19.838], [3.122, 10.449, 19.758], [10.061, 8.736, 22.416], [3.395, 10.49, 21.928], [3.396, 3.478, 21.919], [3.434, 5.224, 23.879], [10.062, 1.739, 22.411], [0.994, 1.739, 23.941], [0.992, 5.239, 23.937], [7.392, 10.488, 23.507], [3.665, 1.105, 16.015], [7.299, 5.352, 19.448], [0.673, 3.489, 22.12], [2.146, 10.485, 23.516], [6.246, 8.734, 23.93], [0.674, 10.486, 22.133], [8.392, 3.474, 19.749], [5.916, 4.994, 17.851], [6.24, 5.238, 23.928], [2.136, 8.694, 20.146], [8.682, 5.245, 23.869], [0.313, 5.173, 18.39], [5.865, 1.739, 18.492], [0.11, 5.212, 16.393], [7.165, 3.321, 18.016], [2.144, 6.981, 23.509], [0.786, 8.443, 18.58], [9.728, 6.95, 18.325], [4.804, 1.738, 22.408], [9.795, 8.824, 20.15], [6.242, 1.744, 23.932], [2.8, 8.258, 17.483], [3.537, 2.973, 15.292], [4.812, 8.732, 22.406], [0.674, 1.836, 18.73], [5.92, 10.488, 22.122], [7.316, 1.745, 20.007], [2.145, 3.485, 23.507], [5.927, 6.983, 22.108], [7.234, 7.405, 16.911], [10.426, 0.342, 15.905], [9.106, 7.1, 13.277], [2.199, 10.244, 15.48], [8.813, 7.752, 15.263], [5.062, 9.395, 13.263], [2.31, 8.125, 15.549], [9.949, 2.534, 15.024], [7.274, 8.517, 19.513], [2.917, 5.67, 15.539], [1.458, 10.428, 18.506], [9.535, 9.588, 14.388], [5.764, 1.806, 16.387], [1.483, 2.002, 16.713], [2.123, 1.71, 20.152], [1.063, 3.664, 15.363], [6.397, 2.968, 13.608], [1.7, 6.514, 18.997], [4.215, 4.681, 14.42], [5.95, 8.626, 17.903], [6.974, 0.058, 18.19], [2.255, 3.875, 13.176], [9.001, 10.146, 12.033], [7.374, 2.674, 15.43]]}, "structure_after_r2SCAN": {"cell_angstrom": [10.5, 10.5, 29.0], "elements": "Si Si Si O Si O Si O O O O Si Si Si Si O O Si O Si Si O O Si O Si O O Si O O Si O Si O Si Si O Si Si Si O O O O O O O O Si O O O O Si O O O O O O O O O O O O O O O O O O Hf Hf O O O O O O O O O Hf O O O O O O O O Hf O O O Hf O Hf O O Hf O Hf Hf Hf O O O Hf O O Hf Hf O O Hf O O Hf Hf O O O Hf Hf O O Hf Hf O Hf O O O O Hf Hf O O Hf O O Dy O O Dy Po Po O O O O O O O O Po O O Po Po O O O Po", "tags": "10111100011101110101110110100110100001000111000001010100100100000101011121111211211122212221211122121122112222222211222211212111121121211212122111111111111111111111111", "positions_angstrom": [[2.931, 6.995, 10.934], [4.583, 10.281, 5.979], [5.706, 6.222, 10.896], [10.301, 9.002, 9.83], [8.383, 10.365, 13.454], [8.539, 2.469, 11.728], [7.96, 3.932, 8.364], [3.571, 0.845, 5.221], [2.392, 4.998, 7.483], [6.991, 0.673, 12.564], [5.984, 6.973, 9.509], [8.585, 6.457, 12.029], [2.43, 1.911, 5.738], [6.962, 2.215, 12.107], [4.682, 3.24, 10.248], [3.097, 0.533, 9.686], [4.439, 0.126, 7.582], [1.833, 4.133, 11.49], [9.932, 1.533, 7.237], [9.32, 3.772, 11.148], [9.964, 10.35, 10.649], [4.421, 6.933, 11.664], [4.771, 2.489, 8.76], [2.489, 10.214, 10.984], [5.339, 4.702, 10.497], [3.667, 1.329, 8.383], [3.248, 6.439, 9.456], [2.744, 3.464, 5.31], [8.448, 7.494, 6.536], [6.922, 6.354, 11.942], [3.417, 10.432, 12.26], [3.612, 7.319, 6.266], [10.02, 2.483, 19.754], [7.721, 10.218, 5.797], [0.664, 5.128, 5.617], [2.115, 6.365, 8.314], [6.062, 6.389, 8.004], [0.966, 0.321, 11.096], [2.249, 4.91, 5.858], [8.604, 1.15, 8.091], [9.87, 1.815, 5.633], [3.118, 3.441, 10.71], [9.014, 6.903, 10.497], [8.344, 4.119, 9.903], [9.361, 3.34, 5.296], [0.924, 1.578, 5.168], [7.606, 2.42, 7.906], [9.434, 7.773, 7.813], [8.337, 8.736, 5.495], [9.948, 7.533, 9.325], [4.711, 6.505, 7.144], [8.454, 1.264, 14.525], [7.852, 10.403, 7.41], [7.287, 9.281, 14.075], [9.651, 4.77, 6.039], [9.295, 4.494, 7.612], [0.719, 6.53, 9.105], [6.132, 10.405, 5.452], [3.072, 6.178, 5.21], [9.159, 4.938, 12.245], [4.128, 8.732, 5.68], [7.008, 7.414, 7.229], [8.808, 6.131, 5.705], [6.715, 4.896, 7.994], [2.352, 7.602, 7.275], [2.024, 5.796, 11.604], [8.712, 0.802, 5.054], [2.396, 8.517, 10.874], [2.51, 1.845, 7.365], [9.141, 0.826, 9.588], [5.694, 2.294, 11.103], [0.413, 3.683, 10.776], [8.86, 2.514, 23.333], [3.612, 7.865, 19.248], [8.634, 0.785, 19.126], [4.664, 8.575, 14.744], [10.013, 4.129, 17.75], [8.83, 4.264, 21.378], [4.323, 1.317, 17.479], [5.167, 7.415, 17.968], [1.175, 9.5, 23.406], [4.834, 9.627, 19.48], [4.924, 4.369, 17.801], [1.992, 4.554, 18.099], [4.984, 6.002, 21.863], [8.863, 9.506, 23.342], [8.827, 11.253, 21.386], [4.286, 5.998, 19.829], [6.104, 4.255, 21.566], [3.614, 2.506, 23.345], [8.833, 7.764, 21.377], [4.812, 2.487, 19.711], [0.86, 7.758, 21.577], [3.574, 4.183, 19.283], [5.094, 0.721, 14.367], [9.992, 5.933, 19.708], [3.615, 9.497, 23.333], [7.574, 7.755, 22.959], [9.765, 1.206, 17.506], [10.24, 6.01, 21.864], [0.636, 9.201, 16.259], [6.228, 5.491, 15.386], [7.568, 4.26, 22.959], [3.581, 7.735, 21.385], [8.6, 7.649, 19.299], [3.315, 11.217, 19.251], [10.24, 9.505, 21.876], [3.574, 11.259, 21.388], [3.575, 4.246, 21.379], [3.613, 5.993, 23.339], [10.24, 2.507, 21.871], [1.173, 2.508, 23.401], [1.17, 6.008, 23.397], [7.571, 11.257, 22.967], [3.911, 1.736, 15.537], [7.462, 5.995, 19.147], [0.852, 4.257, 21.58], [2.325, 11.253, 22.976], [6.424, 9.503, 23.39], [0.853, 11.255, 21.593], [8.649, 4.178, 19.237], [6.315, 5.821, 17.394], [6.419, 6.006, 23.388], [2.336, 9.463, 19.759], [8.86, 6.014, 23.33], [0.501, 5.94, 17.812], [6.075, 2.515, 18.009], [0.168, 6.149, 15.839], [7.451, 4.066, 17.509], [2.323, 7.749, 22.97], [0.948, 9.21, 18.276], [9.879, 7.724, 17.819], [4.983, 2.507, 21.869], [9.952, 9.575, 19.672], [6.421, 2.512, 23.392], [3.224, 9.032, 17.248], [3.801, 3.614, 14.83], [4.991, 9.501, 21.866], [0.891, 2.58, 18.18], [6.099, 11.256, 21.582], [7.512, 2.497, 19.519], [2.324, 4.253, 22.968], [6.106, 7.752, 21.568], [7.436, 7.715, 16.896], [10.703, 0.836, 15.471], [9.092, 7.229, 13.301], [2.489, 10.785, 15.09], [9.277, 7.904, 15.342], [5.383, 9.703, 13.159], [2.64, 8.737, 15.342], [10.167, 3.101, 14.734], [7.448, 9.279, 19.116], [3.204, 6.264, 15.108], [1.647, 11.149, 18.044], [9.72, 9.787, 14.299], [6.024, 2.499, 15.934], [1.788, 2.56, 16.179], [2.316, 2.511, 19.58], [1.286, 4.263, 14.922], [6.64, 3.308, 13.289], [1.845, 7.277, 18.493], [4.64, 5.322, 14.157], [6.108, 9.277, 17.538], [7.098, 0.76, 17.744], [1.81, 3.607, 13.01], [9.07, 10.137, 11.95], [7.757, 3.124, 15.032]]}, "notes_on_the_results": {"known_limit": "Where our DFT code holds a lanthanide's 4f shell in the core, it uses pslibrary's PAW files with an added f projector. That projector was set by agreement with VASP, so a repeat in VASP isn't wholly independent. "}, "run_times": ["melt and quench of 2 cells with the learned potential PET-MAD, 64 runs (167 atoms): 2,096 to 4,806 s each on 4 vCPUs (AMD EPYC, Intel Xeon).", "r²SCAN relaxation in our DFT code, 128 runs (167 atoms): 538 to 2,374 s each on 16 vCPUs (AMD EPYC, Intel Xeon).", "HSE06 single point in our DFT code, 4 runs (167 atoms): 766 to 1,958 s each on 16 vCPUs (AMD EPYC, Intel Xeon)."]}